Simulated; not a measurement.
{"formula": "Gd6IrO12", "space_group": "R-3", "property": "refractive index and optical absorption", "method": {"name": "r²SCAN by independent particles, moved to HSE06's gap, without excitons, local fields, phonons or spin–orbit coupling", "program": "dft", "known_error": "We have no test on magnets, and in our tests on 54 other crystals with direct gaps over 1.2 eV, it missed the refractive index measured below the gap by 3% on average."}, "notes": ["In a magnet one shift for all transitions is crude, and those within an ion's own shell, which colour many such crystals, are missing. If p, d or f levels of Ir form a band edge, spin–orbit coupling mixes them, which can brighten a weak or forbidden transition, though not one that parity forbids. r²SCAN misplaces the f levels of Gd, so the transitions from or to them are unreliable.", "Spin–orbit coupling, which is left out, may change the gap and this spectrum.", "The onsets share the error of HSE06's gap. In our one test on a magnet of a 4d or 5d metal HSE06's gap was about 2 eV wider than the measured one, and in 44 magnetic insulators of 3d metals it missed by 0.7 eV on average.", "The remaining notes are on the crystal's structure and ground state.", "With spin–orbit coupling a gap in r²SCAN is usually too narrow, so it needn't be nearer the real one than the gap without.", "The magnetic orders were compared without spin–orbit coupling, which is strong on Ir, and can change which is lowest.", "r²SCAN can choose the wrong magnetic order, or give one to a crystal that really has none."], "caution": "The crystal's structure or ground state is in some doubt; see the notes after the results.", "structure": {"cell": {"a": 9.893, "c": 9.472}, "sites": [["Gd", "18f", 0.0446, 0.2557, 0.645], ["Ir", "3a", 0, 0, 0], ["O", "18f", 0.0345, 0.2248, 0.402], ["O", "18f", 0.0417, 0.1838, 0.8906]], "relaxed_in": "r²SCAN", "starting_structure": "a guess, made by putting other elements into another crystal's structure, and relaxing or resizing it with learned potentials"}, "values": {"refractive_index_at_long_wavelengths": 2.26, "electronic_permittivity": 5.11, "refractive_index_at_589_nm": 2.62, "refractive_index_at_589_nm_by_polarisation": {"across c": 2.54, "along c": 2.77}, "birefringence_at_long_wavelengths": 0.006, "birefringence_at_589_nm": 0.229, "abbe_number": null, "onset_of_direct_absorption_at_1_per_μm_eV": 2.12, "onset_above_band_gap_eV": 0.04, "onset_of_direct_absorption_at_10_per_μm_eV": 2.76, "direct_absorption_at_589_nm_per_μm": 0, "efficiency_of_an_ideal_solar_cell_0.5_μm_thick_by_direct_absorption_percent": 19.4}, "ground_state": {"method": "r²SCAN", "program": "dft", "energy_above_hull_meV_per_atom": 0, "magnetic_order": "antiferromagnetic"}, "notes_on_the_results": {"notes": ["Every transition is moved up by 1.05 eV, which makes the least direct gap 2.12 eV, as in HSE06. The band gap in HSE06 is 2.08 eV, and without phonons nothing is absorbed between the two.", "The transition across r²SCAN's least direct gap is forbidden or nearly so: its Kane energy 2|p|²/m is under 0.01 eV. No transition at that point up to 3.0 eV higher has a mean Kane energy of 1 eV.", "The polarisations' onsets lie close together: their spread, from where one reaches 1 per μm to where all do, is 0.03 eV.", "Up to 9 eV, the mean ε₂, smoothed, has peaks of 1.5 at 2.4 eV, 4.4 at 3.2 eV, 4.3 at 6.7 eV and 6.2 at 8.8 eV.", "The mean index rises by 0.0602 from 656 to 486 nm, for an Abbe number of 27.1, which doesn't count, since the crystal absorbs at or near those wavelengths.", "Sunlight (AM1.5G) offers 12.8 mA/cm² above the band gap of 2.08 eV, of which a film 500 nm thick on a mirror, with no reflection at its front, absorbs 11.8. With only the radiative loss of a perfect absorber with that gap, a film's efficiency would be 19.4%.", "The remaining notes are on the crystal's structure and ground state.", "The ground state's band edges weren't searched for again with spin–orbit coupling, so its gap with that may be too wide.", "Without a U, the gap in r²SCAN of a compound with moments on an open d shell can be several times too narrow."]}, "run_times": {"this_property": ["HSE06 single point with band energies (38 atoms, 3×3×3 k-mesh, bands at 3 k-points, spin-polarised): 8.6 min on 32 vCPUs (Intel Xeon).", "r²SCAN single point with independent-particle optics, 2 runs (38 atoms, 80 k-points, spin-polarised): 2.1 min (1 k-point for the optics, 203 empty bands) and 38 min (268 empty bands) on 16 vCPUs (AMD EPYC).", "Together these used 15 vCPU-hours."]}}